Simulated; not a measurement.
{"formula": "CaTiSiO5", "space_group": "C2/c", "property": "surface energy and band edges", "of": {"face": "(1 1 0)", "termination": "O, with CaSiO at 1.48 Å beneath it as cut"}, "method": {"name": "r²SCAN on a slab, with HSE06 for the band edges that are marked so", "program": "dft", "known_error": "In our tests on ten faces, ionisation energies were on average 0.4 eV off in HSE06 and 0.8 in r²SCAN, and up to 1.1 and 1.7 too low (MgO), and seven faces' affinities 0.3 and 0.4 eV off on average, and up to 0.9 and 1.2; the surface energy is untested."}, "notes": ["The band edges are the crystal's own, and leave out the face's states in the gap.", "The cut isn't flat, but goes round some atoms.", "The cut breaks 16.1 Ca–O (2.41 to 2.43 Å) and 5.4 Ti–O (1.99 Å) bonds per nm², for the two new faces together.", "The slab is bare and stoichiometric. A learned potential (PET-OMat) chose its cut and starting positions, from which r²SCAN relaxed it, with its middle held. A reconstruction may have been missed.", "The remaining notes are on the crystal's structure and ground state.", "A measured crystal that otherwise matches it is reported with a distortion to a lower symmetry, which the calculated one lacks.", "In a wide-gap oxide of Ti, V, Nb, Ta, Mo or W, the gap in r²SCAN is typically 0 to 15% below the measured edge of absorption, by our tests."], "structure": {"cell": {"a": 6.574, "b": 8.698, "c": 7.038, "beta": 113.81}, "sites": [["Ca", "4e", 0, 0.3296, 0.25], ["Ti", "4a", 0, 0, 0], ["Si", "4e", 0, 0.681, 0.25], ["O", "4e", 0, 0.0702, 0.25], ["O", "8f", 0.1013, 0.2125, 0.6169], ["O", "8f", 0.1853, 0.4352, 0.9102]], "relaxed_in": "r²SCAN", "starting_structure": "a measured one from the Crystallography Open Database", "slab": {"atoms": 80, "thickness_A": 24.7, "surface_cell": {"a": 5.45, "b": 7.04, "gamma": 104.1}}}, "values": {"surface_energy_J_per_m2": 1.19, "ionisation_energy_eV": 7.98, "electron_affinity_eV": 4.51, "ionisation_energy_hse06_eV": 8.84, "electron_affinity_hse06_eV": 4.15, "gap_at_face_eV": 2.62, "filled_surface_states_above_valence_top_eV": 0.85, "tensile_surface_stress_averaged_over_directions_N_per_m": 2.0, "outer_atoms_move_out_from_slab_middle_A": {"O": -0.35}}, "ground_state": {"method": "r²SCAN", "program": "dft", "energy_above_hull_meV_per_atom": 0, "magnetic_order": "none"}, "notes_on_the_results": {"notes": ["The remaining notes are on the crystal's structure and ground state.", "The crystal's relaxation began in space group P2_1/c with 32 atoms in the primitive cell, and ended within 0.03 Å of the higher symmetry of space group C2/c."]}, "run_times": {"this_property": ["The learned potential PET-OMat, first guess at the structure, which DFT may not use (16 atoms): 14 s on 4 vCPUs (AMD EPYC).", "The learned potential PET-OMat, screening and relaxations of candidate slabs, 3 runs (at most 128 atoms): from 3.6 min (1 face) to 20 min (14 faces) on 16 vCPUs (AMD EPYC), summing to 30 min.", "r²SCAN relaxation in a fixed cell, 6 runs (cell with vacuum): from 24 s (48 atoms, 9 k-points, 8 steps) to 59 s (80 atoms, 9 k-points, 7 steps) on 16 vCPUs (AMD EPYC), summing to 3.9 min.", "r²SCAN single point, 9 runs (cell with vacuum): from 11 s (64 atoms, 4 k-points) to 40 s (80 atoms, 12 k-points) on 16 vCPUs (AMD EPYC), summing to 3.5 min.", "r²SCAN single point, 3 runs (16 atoms): from 10 s (60 k-points) to 13 s (72 k-points) on 4 vCPUs (AMD EPYC), summing to 36 s.", "r²SCAN single point with band energies, 3 runs (cell with vacuum): from 67 s (96 atoms, 9 k-points, bands at 16 k-points) to 96 s (80 atoms, 12 k-points, bands at 29 k-points) on 16 vCPUs (AMD EPYC), summing to 4.1 min.", "r²SCAN single point with band energies, 2 runs (16 atoms, bands at 1 k-point): 7 s (30 k-points) and 7 s (45 k-points) on 4 vCPUs (AMD EPYC).", "HSE06 single point with band energies (16 atoms, 30 k-points, bands at 5 k-points): 21 s on 16 vCPUs (AMD EPYC).", "HSE06 single point, 2 runs (cell with vacuum): 40 s (48 atoms, 6 k-points) and 73 s (64 atoms, 4 k-points) on 16 vCPUs (AMD EPYC).", "Together these used 12 vCPU-hours.", "These runs were for 3 cuts of its faces together."]}}